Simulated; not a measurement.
{"formula": "NaCoFeF6", "space_group": "P-31c", "property": "orbital make-up of the electronic states", "method": {"name": "r²SCAN+U (U = 2.3 eV on Co and 2.5 eV on Fe), with Löwdin's projections of the states", "program": "our DFT code", "known_error": "In our tests on eleven compounds of Cr to Ni, VASP's U, which acts on other orbitals than our DFT code's, gave the d states 1 to 9 points more of the valence edge, in one made the lowest empty state another band's, and moved the d states' centre up by up to 0.4 eV and the anion's p down by up to 0.6 in the five where those were compared, while another choice of orbitals often changes a share by 10 to 60% of itself."}, "notes": ["Our DFT code projects the states on free atoms' orbitals, made orthogonal by Löwdin's method, and our own script averages over energy, so counts and shares are approximate.", "A shell's centre is the mean energy of the middle 80% of its filled states, over all its element's atoms, and its marks are the means around their 10% and 90% points. Its count includes its share of the bonds, so a formally empty shell has one too.", "What a shell has below the lowest energy that is counted, as in the 2s bands of N, O and F, is left out, so its count can be short.", "Energies are from the valence-band top, and states are counted down to −12 eV. A shell may have gaps between its marks, so its centre is a mean and needn't be a level. Weight in a distant band can pull a mark far out, and the centre too.", "The U lowers the filled states of the shell that it acts on and raises the empty ones, so these figures depend on its size.", "The shares of the highest filled and the lowest empty state are means over any states that are degenerate with them. Those within 0.3 eV can differ, since a flatter band nearby can outweigh that state.", "The rest of the states lies in shells that aren't named, such as most elements' outer s, or in no orbital, as between the atoms. Most metals' empty p shells aren't projected on, so their neighbours' counts and shares take in part of that weight.", "The remaining notes are on the crystal's structure and ground state.", "In our tests on five chlorides and bromides, the gap in r²SCAN with a U was up to 1.5 eV too narrow. We have tested no fluoride, whose gap may be several eV too narrow.", "r²SCAN+U can choose the wrong magnetic order, or give one to a crystal that really has none."], "caution": "The crystal's structure or ground state is in some doubt; see the notes after the results.", "structure": {"cell": {"a": 5.273, "c": 9.562}, "sites": [["Na", "2b", 0, 0, 0], ["Co", "2c", "1/3", "2/3", 0.25], ["Fe", "2d", "2/3", "1/3", 0.25], ["F", "12i", 0.0144, 0.3647, 0.64]], "relaxed_in": "r²SCAN+U (U = 2.3 eV on Co and 2.5 eV on Fe)", "starting_structure": "a calculated one from the Alexandria database"}, "values": {"filled_shells": {"Co 3d": {"electrons_per_atom": 7.1, "centre_eV": -2.03, "lower_mark_eV": -5.1, "upper_mark_eV": 0.0}, "Fe 3d": {"electrons_per_atom": 5.5, "centre_eV": -6.52, "lower_mark_eV": -7.6, "upper_mark_eV": -2.7}, "F 2p": {"electrons_per_atom": 5.7, "centre_eV": -3.7, "lower_mark_eV": -5.4, "upper_mark_eV": -2.1}}, "shares_within_0.3_eV_of_the_valence_band_top_percent": {"Co 3d": 87, "F 2p": 12, "Fe 3d": 1}, "shares_within_0.3_eV_of_the_conduction_band_bottom_percent": {"Fe 3d": 92, "F 2p": 7, "the rest": 1}, "shares_of_the_highest_filled_state_percent": {"Co 3d": 85, "F 2p": 14, "Fe 3d": 1}, "shares_of_the_lowest_empty_state_percent": {"Fe 3d": 93, "F 2p": 5, "the rest": 1}}, "ground_state": {"method": "r²SCAN+U", "program": "our DFT code", "energy_above_hull_meV_per_atom": 17, "magnetic_order": "antiferromagnetic", "kind_of_order_is_decided_in_this_method": false}, "notes_on_the_results": {"notes": ["The remaining notes are on the crystal's structure and ground state.", "The magnetic order is undecided, since the lowest states are too close to rank with confidence.", "The electrons with a U may settle in several states, and this is the lowest that a search found in this cell."]}, "run_times": {"this_property": ["Our DFT code, r²SCAN+U single point with density of states (18 atoms, 108 k-points, 864-point k-mesh for the density of states, spin-polarised): 79 s on 16 vCPUs (Intel Xeon)."]}}